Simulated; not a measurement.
{"formula": "Lu2S3", "space_group": "R-3c", "property": "elastic stiffness", "method": {"name": "r²SCAN, from the stresses under strains of about 1% with the atoms relaxed, at 0 K", "program": "dft", "known_error": "In our tests of r²SCAN on semiconductors and insulators without moments, the bulk modulus was typically 6% from the measured one (167 crystals), and the shear modulus 4%, mostly too high (57)."}, "notes": ["The constants are the independent ones, in Voigt's notation, with x along a and y in the plane of a and b.", "The first three moduli are a polycrystal's, as Hill's means of Reuss's and Voigt's bounds, and they give the sound speeds and the Debye temperature. The hydrostatic bulk modulus is a single crystal's, in the limit of zero pressure. The minimum conductivity is Cahill's estimate of what vibrations alone would carry in the same solid fully disordered, at high temperature, and isn't the crystal's.", "An elastically stable crystal can still have unstable vibrations.", "The remaining notes are on the crystal's structure and ground state.", "A real form can lie above another if it is made at high pressure or temperature. DFT can also misrank two forms, as r²SCAN puts rutile above anatase, and hcp Co above bcc.", "The gap in r²SCAN is typically 20 to 30% too narrow, by our tests."], "values": {"bulk_modulus_GPa": 81.8, "shear_modulus_GPa": 34.7, "young_modulus_GPa": 91.1, "poisson_ratio": 0.31, "elastically_stable": true, "elastic_constants_GPa": {"C11": 126, "C12": 65.7, "C13": 58.6, "C33": 120, "C44": 41.4, "C14": -3.5}, "density_g_per_cm3": 6.26, "hydrostatic_bulk_modulus_GPa": 81.8, "bulk_modulus_bounds_GPa": [81.8, 81.9], "shear_modulus_bounds_GPa": [34.1, 35.2], "universal_anisotropy_index": 0.15, "bulk_over_shear_modulus": 2.36, "young_moduli_along_x_y_z_GPa": [82.7, 82.7, 83.8], "linear_compressibilities_along_x_y_z_per_TPa": [3.8, 3.8, 4.64], "longitudinal_sound_speed_km_per_s": 4.52, "transverse_sound_speed_km_per_s": 2.35, "mean_sound_speed_km_per_s": 2.63, "debye_temperature_K": 273, "minimum_lattice_thermal_conductivity_W_per_m_K": 0.62}, "measured": ["Measured: Debye temperature 265 K (calorimetric, adiabatic calorimetry).", "Measured: Debye temperature 266 K (ε, Al2O3 structure).", "Measured: density 6.26 g/cm³ (rhombohedral, 298 K).", "Measured: density 6.26 g/cm³ (corundum)."], "structure": {"cell": {"a": 6.715, "c": 18.195}, "sites": [["Lu", "12c", 0, 0, 0.1512], ["S", "18e", 0.3045, 0, 0.25]], "relaxed_in": "r²SCAN", "starting_structure": "a calculated one from the Materials Project"}, "ground_state": {"method": "r²SCAN", "program": "dft", "energy_above_hull_meV_per_atom": 16, "magnetic_order": "none"}, "notes_on_the_results": {"notes": ["The remaining notes are on the crystal's structure and ground state.", "The crystal lies 16 meV per atom above another structure of this formula, one built by analogy with a form of Sc₂S₃, in space group Fddd."]}, "run_times": {"this_property": ["r²SCAN relaxation in a fixed cell for the elastic constants, 5 runs (10 atoms, 108 k-points): from 11 s (1 step) to 41 s (3 steps) on 4 vCPUs, summing to 2.4 min."]}}